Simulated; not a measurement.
{"material": "amorphous Si₀.₅Zr₀.₅O₁.₄₅N₀.₃₆ on GaN", "family": "amorphous insulators on GaN and silicon carbide", "design": {"channel": "GaN", "host": "Zr", "guest": "Si", "share": 0.5, "nitrogen": 0.2}, "what": "one periodic stack of amorphous Si₀.₅Zr₀.₅O₁.₄₅N₀.₃₆ and GaN(0001), with two interfaces", "formula": "Ga120Zr20H18N136O65Si20", "method": "Quenched from the melt with the learned potential PET-MAD, and partly relaxed in r²SCAN with the channel's inner planes held. The barriers use this stack's line-up, HSE06 edges for the channel, and dielectric-dependent PBE0 edges for the vibrating glass. The channel is two mirrored halves, whose backs are capped with hydrogen and face each other across a gap.", "check_against_measurements": {"summary": "Barriers for holes were compared with 18 photoemission values from three groups, mostly of simple oxides on GaN. A change of insulator within one group's values was 0.63 eV off, against 1.03 eV for predicting no change, but among the metal oxides alone it was hardly better than predicting no change. Barriers for electrons failed the same check (1.6 eV off, no better than no change), and oxynitrides, the interface's own dipole and the other properties are unchecked.", "properties": {"barrier for holes": {"bar": "missed, with an error in a change of 0.63 eV, where 0.5 was allowed and predicting no change gives 1.03", "least_change_taken_as_resolved": "0.65 eV"}}, "failed": {"barrier for electrons": "an error in a change of 1.63 eV, against a bar of 0.50 and 1.60 for predicting no change"}}, "known_limit": "Against 12 measured cases on GaN and SiC, ten of this method's conduction edges were within about 0.8 eV, as often high as low. MgO's was about 3 eV too low, and that of an oxide of Al and Ti 1.5 eV too high. So a change in the barrier for electrons between insulators was no better than predicting none.", "caveats": ["By our own rule, a cell is partly crystallised if its cations' strongest Bragg peak is over half a perfect crystal's. Glassy ones have 0.15 to 0.4 of it, and some lie between.", "The hybrid's gaps of these glasses can miss those of real films by about 2 eV either way. Silica's is 9.9 eV against a measured 8.9 (Afanas'ev and Stesmans, 2000), and MgO's barriers on GaN are 2.3 eV for holes and 0.1 for electrons, against a measured 1.2 and 2.8 (Supardan and colleagues, 2019)."], "against_photoemission": "This very pair wasn't compared. In the check's SiO₂ on GaN, the barrier for holes is within 0.1 eV of the median of 2 series of measurements (whose values span 1.2 eV). In the check's ZrO₂ on GaN, the insulator's conduction edge over the channel's valence edge is 0.32 eV below one group's measured value, and the barrier for holes is 0.75 eV above one group's measured value. Nitrogen moves the valence edge, and this design may miss by another amount.", "quench_ps": 13.8, "partly_crystallised": false, "strongest_bragg_peak_of_the_cations": 0.29, "barriers_ev": {"electrons": 2.196, "holes": 0.408}, "r2scan_gap_at_one_k_point_ev": 1.713, "largest_force_left_ev_angstrom": 0.032, "structure_from_learned_potential": {"lattice_angstrom": [[9.567, 5.524, 0.0], [-9.567, 5.524, 0.0], [0.0, 0.0, 45.814]], "sites_fractional": [["Ga", 0.9966, 0.5024, 0.6116], ["Ga", 0.1624, 0.8309, 0.6128], ["Ga", 0.003, 0.9988, 0.61], ["Ga", 0.1494, 0.3257, 0.611], ["Ga", 0.332, 0.6671, 0.6121], ["Ga", 0.3345, 0.174, 0.611], ["Ga", 0.4989, 0.5073, 0.6151], ["Ga", 0.6734, 0.8551, 0.6119], ["Ga", 0.4972, 0.0031, 0.6145], ["Ga", 0.6647, 0.3352, 0.6113], ["Ga", 0.8286, 0.668, 0.6111], ["Ga", 0.8297, 0.1557, 0.6128], ["N", 0.1665, 0.6677, 0.5984], ["N", 0.3292, 0.0015, 0.5995], ["N", 0.1652, 0.1676, 0.5975], ["N", 0.3257, 0.4938, 0.5999], ["N", 0.499, 0.8377, 0.5991], ["N", 0.4999, 0.3424, 0.5978], ["N", 0.664, 0.6767, 0.6002], ["N", 0.8434, 0.0031, 0.5954], ["N", 0.666, 0.1665, 0.5995], ["N", 0.8307, 0.5041, 0.5983], ["N", 0.9967, 0.8301, 0.5973], ["N", 0.9879, 0.3319, 0.5973], ["Ga", 0.1668, 0.667, 0.5558], ["Ga", 0.333, 0.9999, 0.5563], ["Ga", 0.1665, 0.1668, 0.5551], ["Ga", 0.3328, 0.4987, 0.5564], ["Ga", 0.4998, 0.8343, 0.5561], ["Ga", 0.4999, 0.3351, 0.5557], ["Ga", 0.6659, 0.6679, 0.5563], ["Ga", 0.8347, 0.0006, 0.5541], ["Ga", 0.6667, 0.1663, 0.5563], ["Ga", 0.8332, 0.5004, 0.5555], ["Ga", 0.9998, 0.8328, 0.5551], ["Ga", 0.998, 0.3327, 0.5552], ["N", 0.0, 0.5, 0.5418], ["N", 0.1667, 0.8333, 0.5418], ["N", 0.0, 0.0, 0.5418], ["N", 0.1667, 0.3333, 0.5418], ["N", 0.3333, 0.6667, 0.5418], ["N", 0.3333, 0.1667, 0.5418], ["N", 0.5, 0.5, 0.5418], ["N", 0.6667, 0.8333, 0.5418], ["N", 0.5, 0.0, 0.5418], ["N", 0.6667, 0.3333, 0.5418], ["N", 0.8333, 0.6667, 0.5418], ["N", 0.8333, 0.1667, 0.5418], ["Ga", 0.0, 0.5, 0.499], ["Ga", 0.1667, 0.8333, 0.499], ["Ga", 0.0, 0.0, 0.499], ["Ga", 0.1667, 0.3333, 0.499], ["Ga", 0.3333, 0.6667, 0.499], ["Ga", 0.3333, 0.1667, 0.499], ["Ga", 0.5, 0.5, 0.499], ["Ga", 0.6667, 0.8333, 0.499], ["Ga", 0.5, 0.0, 0.499], ["Ga", 0.6667, 0.3333, 0.499], ["Ga", 0.8333, 0.6667, 0.499], ["Ga", 0.8333, 0.1667, 0.499], ["N", 0.1667, 0.6667, 0.4851], ["N", 0.3333, 1.0, 0.4851], ["N", 0.1667, 0.1667, 0.4851], ["N", 0.3333, 0.5, 0.4851], ["N", 0.5, 0.8333, 0.4851], ["N", 0.5, 0.3333, 0.4851], ["N", 0.6667, 0.6667, 0.4851], ["N", 0.8333, 1.0, 0.4851], ["N", 0.6667, 0.1667, 0.4851], ["N", 0.8333, 0.5, 0.4851], ["N", 0.0, 0.8333, 0.4851], ["N", 1.0, 0.3333, 0.4851], ["Ga", 0.1667, 0.6667, 0.4424], ["Ga", 0.3333, 1.0, 0.4424], ["Ga", 0.1667, 0.1667, 0.4424], ["Ga", 0.3333, 0.5, 0.4424], ["Ga", 0.5, 0.8333, 0.4424], ["Ga", 0.5, 0.3333, 0.4424], ["Ga", 0.6667, 0.6667, 0.4424], ["Ga", 0.8333, 1.0, 0.4424], ["Ga", 0.6667, 0.1667, 0.4424], ["Ga", 0.8333, 0.5, 0.4424], ["Ga", 0.0, 0.8333, 0.4424], ["Ga", 1.0, 0.3333, 0.4424], ["N", 0.0, 0.5, 0.4284], ["N", 0.1667, 0.8333, 0.4284], ["N", 0.0, 0.0, 0.4284], ["N", 0.1667, 0.3333, 0.4284], ["N", 0.3333, 0.6667, 0.4284], ["N", 0.3333, 0.1667, 0.4284], ["N", 0.5, 0.5, 0.4284], ["N", 0.6667, 0.8333, 0.4284], ["N", 0.5, 0.0, 0.4284], ["N", 0.6667, 0.3333, 0.4284], ["N", 0.8333, 0.6667, 0.4284], ["N", 0.8333, 0.1667, 0.4284], ["Ga", 0.0, 0.5, 0.3857], ["Ga", 0.1667, 0.8333, 0.3857], ["Ga", 0.0, 0.0, 0.3857], ["Ga", 0.1667, 0.3333, 0.3857], ["Ga", 0.3333, 0.6667, 0.3857], ["Ga", 0.3333, 0.1667, 0.3857], ["Ga", 0.5, 0.5, 0.3857], ["Ga", 0.6667, 0.8333, 0.3857], ["Ga", 0.5, 0.0, 0.3857], ["Ga", 0.6667, 0.3333, 0.3857], ["Ga", 0.8333, 0.6667, 0.3857], ["Ga", 0.8333, 0.1667, 0.3857], ["N", 0.1667, 0.6667, 0.3717], ["N", 0.3333, 1.0, 0.3717], ["N", 0.1667, 0.1667, 0.3717], ["N", 0.3333, 0.5, 0.3717], ["N", 0.5, 0.8333, 0.3717], ["N", 0.5, 0.3333, 0.3717], ["N", 0.6667, 0.6667, 0.3717], ["N", 0.8333, 1.0, 0.3717], ["N", 0.6667, 0.1667, 0.3717], ["N", 0.8333, 0.5, 0.3717], ["N", 0.0, 0.8333, 0.3717], ["N", 1.0, 0.3333, 0.3717], ["H", 0.3333, 1.0, 0.3494], ["H", 0.1667, 0.1667, 0.3494], ["H", 0.3333, 0.5, 0.3494], ["H", 0.5, 0.8333, 0.3494], ["H", 0.6667, 0.6667, 0.3494], ["H", 0.6667, 0.1667, 0.3494], ["H", 0.8333, 0.5, 0.3494], ["H", 0.0, 0.8333, 0.3494], ["H", 1.0, 0.3333, 0.3494], ["Ga", 0.9995, 0.5039, 0.9994], ["Ga", 0.1529, 0.8271, 0.0003], ["Ga", 0.0146, 0.0166, 0.0001], ["Ga", 0.18, 0.343, 0.0005], ["Ga", 0.3414, 0.6719, 0.0019], ["Ga", 0.3391, 0.17, 0.0017], ["Ga", 0.51, 0.5058, 0.006], ["Ga", 0.6777, 0.8461, 0.9979], ["Ga", 0.4999, 0.0028, 0.9981], ["Ga", 0.6733, 0.3394, 0.0024], ["Ga", 0.8567, 0.6801, 0.0004], ["Ga", 0.844, 0.1716, 0.9984], ["N", 0.17, 0.6684, 0.0131], ["N", 0.3286, 0.9952, 0.013], ["N", 0.1771, 0.179, 0.0157], ["N", 0.3414, 0.5061, 0.0163], ["N", 0.5085, 0.8409, 0.0133], ["N", 0.5059, 0.3357, 0.0169], ["N", 0.682, 0.6782, 0.0118], ["N", 0.8433, 0.0084, 0.0137], ["N", 0.6736, 0.1691, 0.0122], ["N", 0.8387, 0.507, 0.0152], ["N", 0.0053, 0.8507, 0.0165], ["N", 0.0084, 0.3396, 0.0127], ["Ga", 0.1668, 0.6668, 0.0564], ["Ga", 0.3325, 0.9989, 0.0561], ["Ga", 0.1676, 0.1679, 0.0573], ["Ga", 0.3329, 0.4998, 0.058], ["Ga", 0.5019, 0.835, 0.0562], ["Ga", 0.5001, 0.3325, 0.0583], ["Ga", 0.6707, 0.6705, 0.0563], ["Ga", 0.8352, 0.0013, 0.0562], ["Ga", 0.6678, 0.1662, 0.0559], ["Ga", 0.8341, 0.501, 0.0572], ["Ga", 0.001, 0.8361, 0.0578], ["Ga", 0.0009, 0.3338, 0.056], ["N", 0.0, 0.5, 0.0707], ["N", 0.1667, 0.8333, 0.0707], ["N", 0.0, 0.0, 0.0707], ["N", 0.1667, 0.3333, 0.0707], ["N", 0.3333, 0.6667, 0.0707], ["N", 0.3333, 0.1667, 0.0707], ["N", 0.5, 0.5, 0.0707], ["N", 0.6667, 0.8333, 0.0707], ["N", 0.5, 0.0, 0.0707], ["N", 0.6667, 0.3333, 0.0707], ["N", 0.8333, 0.6667, 0.0707], ["N", 0.8333, 0.1667, 0.0707], ["Ga", 0.0, 0.5, 0.1134], ["Ga", 0.1667, 0.8333, 0.1134], ["Ga", 0.0, 0.0, 0.1134], ["Ga", 0.1667, 0.3333, 0.1134], ["Ga", 0.3333, 0.6667, 0.1134], ["Ga", 0.3333, 0.1667, 0.1134], ["Ga", 0.5, 0.5, 0.1134], ["Ga", 0.6667, 0.8333, 0.1134], ["Ga", 0.5, 0.0, 0.1134], ["Ga", 0.6667, 0.3333, 0.1134], ["Ga", 0.8333, 0.6667, 0.1134], ["Ga", 0.8333, 0.1667, 0.1134], ["N", 0.1667, 0.6667, 0.1274], ["N", 0.3333, 1.0, 0.1274], ["N", 0.1667, 0.1667, 0.1274], ["N", 0.3333, 0.5, 0.1274], ["N", 0.5, 0.8333, 0.1274], ["N", 0.5, 0.3333, 0.1274], ["N", 0.6667, 0.6667, 0.1274], ["N", 0.8333, 1.0, 0.1274], ["N", 0.6667, 0.1667, 0.1274], ["N", 0.8333, 0.5, 0.1274], ["N", 0.0, 0.8333, 0.1274], ["N", 1.0, 0.3333, 0.1274], ["Ga", 0.1667, 0.6667, 0.1701], ["Ga", 0.3333, 1.0, 0.1701], ["Ga", 0.1667, 0.1667, 0.1701], ["Ga", 0.3333, 0.5, 0.1701], ["Ga", 0.5, 0.8333, 0.1701], ["Ga", 0.5, 0.3333, 0.1701], ["Ga", 0.6667, 0.6667, 0.1701], ["Ga", 0.8333, 1.0, 0.1701], ["Ga", 0.6667, 0.1667, 0.1701], ["Ga", 0.8333, 0.5, 0.1701], ["Ga", 0.0, 0.8333, 0.1701], ["Ga", 1.0, 0.3333, 0.1701], ["N", 0.0, 0.5, 0.184], ["N", 0.1667, 0.8333, 0.184], ["N", 0.0, 0.0, 0.184], ["N", 0.1667, 0.3333, 0.184], ["N", 0.3333, 0.6667, 0.184], ["N", 0.3333, 0.1667, 0.184], ["N", 0.5, 0.5, 0.184], ["N", 0.6667, 0.8333, 0.184], ["N", 0.5, 0.0, 0.184], ["N", 0.6667, 0.3333, 0.184], ["N", 0.8333, 0.6667, 0.184], ["N", 0.8333, 0.1667, 0.184], ["Ga", 0.0, 0.5, 0.2268], ["Ga", 0.1667, 0.8333, 0.2268], ["Ga", 0.0, 0.0, 0.2268], ["Ga", 0.1667, 0.3333, 0.2268], ["Ga", 0.3333, 0.6667, 0.2268], ["Ga", 0.3333, 0.1667, 0.2268], ["Ga", 0.5, 0.5, 0.2268], ["Ga", 0.6667, 0.8333, 0.2268], ["Ga", 0.5, 0.0, 0.2268], ["Ga", 0.6667, 0.3333, 0.2268], ["Ga", 0.8333, 0.6667, 0.2268], ["Ga", 0.8333, 0.1667, 0.2268], ["N", 0.1667, 0.6667, 0.2407], ["N", 0.3333, 1.0, 0.2407], ["N", 0.1667, 0.1667, 0.2407], ["N", 0.3333, 0.5, 0.2407], ["N", 0.5, 0.8333, 0.2407], ["N", 0.5, 0.3333, 0.2407], ["N", 0.6667, 0.6667, 0.2407], ["N", 0.8333, 1.0, 0.2407], ["N", 0.6667, 0.1667, 0.2407], ["N", 0.8333, 0.5, 0.2407], ["N", 0.0, 0.8333, 0.2407], ["N", 1.0, 0.3333, 0.2407], ["H", 0.3333, 1.0, 0.263], ["H", 0.1667, 0.1667, 0.263], ["H", 0.3333, 0.5, 0.263], ["H", 0.5, 0.8333, 0.263], ["H", 0.6667, 0.6667, 0.263], ["H", 0.6667, 0.1667, 0.263], ["H", 0.8333, 0.5, 0.263], ["H", 0.0, 0.8333, 0.263], ["H", 1.0, 0.3333, 0.263], ["O", 0.0038, 0.2938, 0.8968], ["O", 0.7077, 0.8929, 0.9589], ["O", 0.3325, 0.4151, 0.8662], ["Zr", 0.3416, 0.0888, 0.7304], ["Si", 0.7728, 0.4558, 0.8692], ["Zr", 0.5137, 0.0236, 0.9177], ["O", 0.3016, 0.7836, 0.8027], ["O", 0.3838, 0.0064, 0.7672], ["Zr", 0.9227, 0.3733, 0.7594], ["N", 0.1316, 0.0286, 0.7467], ["N", 0.5339, 0.129, 0.8244], ["O", 0.1271, 0.5687, 0.9188], ["Si", 0.9922, 0.8259, 0.6652], ["Si", 0.8442, 0.9234, 0.8786], ["N", 0.3476, 0.1923, 0.8426], ["O", 0.8673, 0.8488, 0.7495], ["O", 0.5201, 0.175, 0.7], ["Zr", 0.0361, 0.9397, 0.7871], ["O", 0.8495, 0.6047, 0.8505], ["N", 0.3557, 0.2071, 0.9614], ["O", 0.6188, 0.4547, 0.8688], ["O", 0.4189, 0.8374, 0.9027], ["O", 0.4765, 0.0116, 0.6535], ["N", 0.981, 0.0777, 0.7056], ["Si", 0.0019, 0.6579, 0.7781], ["O", 0.7131, 0.7956, 0.6876], ["O", 0.836, 0.4654, 0.9012], ["Si", 0.2059, 0.1891, 0.9462], ["Si", 0.4071, 0.077, 0.8517], ["Si", 0.272, 0.5784, 0.7324], ["O", 0.7535, 0.2995, 0.7392], ["O", 0.2363, 0.4147, 0.677], ["N", 0.9315, 0.7199, 0.8016], ["Zr", 0.9516, 0.6252, 0.9292], ["N", 0.2107, 0.3573, 0.9552], ["O", 0.9485, 0.4588, 0.9602], ["Si", 0.5086, 0.3483, 0.9522], ["Zr", 0.2058, 0.2627, 0.7479], ["Si", 0.3807, 0.5692, 0.6728], ["N", 0.3005, 0.2419, 0.709], ["O", 0.6506, 0.3622, 0.9638], ["O", 0.8903, 0.1681, 0.9573], ["Zr", 0.6774, 0.4352, 0.7405], ["Zr", 0.1553, 0.183, 0.6753], ["Si", 0.9892, 0.9485, 0.724], ["N", 0.5711, 0.9487, 0.7049], ["O", 0.3184, 0.9395, 0.7029], ["O", 0.1014, 0.4869, 0.7227], ["O", 0.0761, 0.7609, 0.8978], ["O", 0.438, 0.5673, 0.9166], ["N", 0.8265, 0.2328, 0.7995], ["O", 0.8972, 0.5508, 0.7538], ["O", 0.0715, 0.0596, 0.9614], ["Zr", 0.5042, 0.3299, 0.6778], ["Zr", 0.0247, 0.3856, 0.6791], ["O", 0.0444, 0.2469, 0.647], ["O", 0.0234, 0.2561, 0.7661], ["Zr", 0.0599, 0.8024, 0.8475], ["O", 0.1046, 0.7939, 0.6513], ["O", 0.0635, 0.5556, 0.7907], ["O", 0.0576, 0.2686, 0.8265], ["O", 0.7083, 0.0719, 0.917], ["Zr", 0.3809, 0.2807, 0.8835], ["Zr", 0.0382, 0.3746, 0.9356], ["O", 0.6379, 0.3456, 0.6497], ["Si", 0.7088, 0.7527, 0.7647], ["Zr", 0.2277, 0.7162, 0.8874], ["Zr", 0.7716, 0.0128, 0.6862], ["Si", 0.6793, 0.6413, 0.6779], ["O", 0.4791, 0.0087, 0.9591], ["O", 0.2866, 0.9162, 0.8597], ["O", 0.4827, 0.2802, 0.7544], ["O", 0.7039, 0.7614, 0.8002], ["O", 0.6133, 0.798, 0.7469], ["O", 0.6999, 0.7712, 0.8776], ["Zr", 0.9152, 0.2436, 0.8597], ["Zr", 0.627, 0.6011, 0.9018], ["O", 0.8279, 0.6953, 0.6548], ["O", 0.2187, 0.1859, 0.9113], ["O", 0.1356, 0.7912, 0.7633], ["O", 0.9919, 0.4905, 0.6514], ["O", 0.1594, 0.9529, 0.8173], ["Si", 0.4963, 0.7981, 0.7246], ["O", 0.9286, 0.0329, 0.7981], ["N", 0.6603, 0.5142, 0.7019], ["O", 0.6759, 0.5901, 0.7648], ["O", 0.3546, 0.6411, 0.9633], ["O", 0.6868, 0.3787, 0.8005], ["O", 0.3254, 0.2108, 0.6504], ["O", 0.8774, 0.9773, 0.9129], ["O", 0.8246, 0.0419, 0.861], ["Si", 0.3709, 0.5202, 0.9483], ["O", 0.2753, 0.5393, 0.8148], ["O", 0.9928, 0.8367, 0.7005], ["N", 0.4058, 0.639, 0.7066], ["O", 0.4933, 0.4896, 0.9645], ["O", 0.7824, 0.6531, 0.9279], ["Si", 0.7974, 0.0213, 0.9369], ["O", 0.7327, 0.0007, 0.6431], ["Zr", 0.2916, 0.3761, 0.825], ["Si", 0.9512, 0.1862, 0.7982], ["Si", 0.1977, 0.6285, 0.8163], ["O", 0.4956, 0.4436, 0.8116], ["O", 0.2893, 0.4682, 0.7526], ["Si", 0.3022, 0.8376, 0.7698], ["O", 0.4726, 0.135, 0.8856], ["O", 0.9653, 0.9026, 0.864], ["O", 0.0046, 0.7219, 0.9705], ["O", 0.5227, 0.3783, 0.918], ["O", 0.3448, 0.6623, 0.6514], ["O", 0.256, 0.2337, 0.7886], ["O", 0.8464, 0.2219, 0.6875], ["Si", 0.7057, 0.2554, 0.8191], ["Si", 0.474, 0.0111, 0.6881], ["N", 0.3463, 0.7489, 0.7458], ["Zr", 0.454, 0.241, 0.8001], ["Zr", 0.7119, 0.592, 0.8147], ["N", 0.5169, 0.5446, 0.6583], ["N", 0.1333, 0.6397, 0.8482], ["O", 0.0185, 0.9773, 0.6516], ["N", 0.7815, 0.3232, 0.8522]]}, "structure_after_r2scan": {"lattice_angstrom": [[9.567, 5.524, 0.0], [-9.567, 5.524, 0.0], [0.0, 0.0, 45.814]], "sites_fractional": [["Ga", 0.9953, 0.4973, 0.612], ["Ga", 0.1609, 0.8256, 0.6128], ["Ga", 0.9996, 0.9916, 0.6099], ["Ga", 0.1462, 0.3197, 0.6112], ["Ga", 0.3307, 0.6613, 0.6122], ["Ga", 0.3319, 0.1677, 0.6105], ["Ga", 0.4957, 0.4993, 0.615], ["Ga", 0.67, 0.8476, 0.6119], ["Ga", 0.4965, 0.9968, 0.6145], ["Ga", 0.6632, 0.3277, 0.6113], ["Ga", 0.8254, 0.6616, 0.6109], ["Ga", 0.8353, 0.1513, 0.6147], ["N", 0.1653, 0.6628, 0.5986], ["N", 0.3283, 0.9965, 0.5993], ["N", 0.162, 0.1618, 0.5975], ["N", 0.3237, 0.4878, 0.5996], ["N", 0.4963, 0.8314, 0.5987], ["N", 0.4982, 0.336, 0.5977], ["N", 0.6611, 0.6702, 0.6001], ["N", 0.841, 0.9978, 0.5956], ["N", 0.6678, 0.1601, 0.6001], ["N", 0.8287, 0.4982, 0.5984], ["N", 0.9945, 0.8239, 0.5971], ["N", 0.9883, 0.3295, 0.597], ["Ga", 0.1666, 0.6662, 0.556], ["Ga", 0.3328, 0.9991, 0.5563], ["Ga", 0.1661, 0.1664, 0.5552], ["Ga", 0.3322, 0.4979, 0.5565], ["Ga", 0.4994, 0.8336, 0.5561], ["Ga", 0.4999, 0.3345, 0.5557], ["Ga", 0.6654, 0.6674, 0.5564], ["Ga", 0.8346, 0.0006, 0.5545], ["Ga", 0.6674, 0.1652, 0.5569], ["Ga", 0.8331, 0.4997, 0.5557], ["Ga", 0.9996, 0.8323, 0.5551], ["Ga", 0.9979, 0.3325, 0.5554], ["N", 0.0, 0.5, 0.5418], ["N", 0.1667, 0.8333, 0.5418], ["N", 0.0, 0.0, 0.5418], ["N", 0.1667, 0.3333, 0.5418], ["N", 0.3333, 0.6667, 0.5418], ["N", 0.3333, 0.1667, 0.5418], ["N", 0.5, 0.5, 0.5418], ["N", 0.6667, 0.8333, 0.5418], ["N", 0.5, 0.0, 0.5418], ["N", 0.6667, 0.3333, 0.5418], ["N", 0.8333, 0.6667, 0.5418], ["N", 0.8333, 0.1667, 0.5418], ["Ga", 0.0, 0.5, 0.499], ["Ga", 0.1667, 0.8333, 0.499], ["Ga", 0.0, 0.0, 0.499], ["Ga", 0.1667, 0.3333, 0.499], ["Ga", 0.3333, 0.6667, 0.499], ["Ga", 0.3333, 0.1667, 0.499], ["Ga", 0.5, 0.5, 0.499], ["Ga", 0.6667, 0.8333, 0.499], ["Ga", 0.5, 0.0, 0.499], ["Ga", 0.6667, 0.3333, 0.499], ["Ga", 0.8333, 0.6667, 0.499], ["Ga", 0.8333, 0.1667, 0.499], ["N", 0.1667, 0.6667, 0.4851], ["N", 0.3333, 1.0, 0.4851], ["N", 0.1667, 0.1667, 0.4851], ["N", 0.3333, 0.5, 0.4851], ["N", 0.5, 0.8333, 0.4851], ["N", 0.5, 0.3333, 0.4851], ["N", 0.6667, 0.6667, 0.4851], ["N", 0.8333, 1.0, 0.4851], ["N", 0.6667, 0.1667, 0.4851], ["N", 0.8333, 0.5, 0.4851], ["N", 0.0, 0.8333, 0.4851], ["N", 1.0, 0.3333, 0.4851], ["Ga", 0.1667, 0.6667, 0.4424], ["Ga", 0.3333, 1.0, 0.4424], ["Ga", 0.1667, 0.1667, 0.4424], ["Ga", 0.3333, 0.5, 0.4424], ["Ga", 0.5, 0.8333, 0.4424], ["Ga", 0.5, 0.3333, 0.4424], ["Ga", 0.6667, 0.6667, 0.4424], ["Ga", 0.8333, 1.0, 0.4424], ["Ga", 0.6667, 0.1667, 0.4424], ["Ga", 0.8333, 0.5, 0.4424], ["Ga", 0.0, 0.8333, 0.4424], ["Ga", 1.0, 0.3333, 0.4424], ["N", 0.0, 0.5, 0.4284], ["N", 0.1667, 0.8333, 0.4284], ["N", 0.0, 0.0, 0.4284], ["N", 0.1667, 0.3333, 0.4284], ["N", 0.3333, 0.6667, 0.4284], ["N", 0.3333, 0.1667, 0.4284], ["N", 0.5, 0.5, 0.4284], ["N", 0.6667, 0.8333, 0.4284], ["N", 0.5, 0.0, 0.4284], ["N", 0.6667, 0.3333, 0.4284], ["N", 0.8333, 0.6667, 0.4284], ["N", 0.8333, 0.1667, 0.4284], ["Ga", 0.0, 0.5, 0.3857], ["Ga", 0.1667, 0.8333, 0.3857], ["Ga", 0.0, 0.0, 0.3857], ["Ga", 0.1667, 0.3333, 0.3857], ["Ga", 0.3333, 0.6667, 0.3857], ["Ga", 0.3333, 0.1667, 0.3857], ["Ga", 0.5, 0.5, 0.3857], ["Ga", 0.6667, 0.8333, 0.3857], ["Ga", 0.5, 0.0, 0.3857], ["Ga", 0.6667, 0.3333, 0.3857], ["Ga", 0.8333, 0.6667, 0.3857], ["Ga", 0.8333, 0.1667, 0.3857], ["N", 0.1667, 0.6667, 0.3717], ["N", 0.3333, 1.0, 0.3717], ["N", 0.1667, 0.1667, 0.3717], ["N", 0.3333, 0.5, 0.3717], ["N", 0.5, 0.8333, 0.3717], ["N", 0.5, 0.3333, 0.3717], ["N", 0.6667, 0.6667, 0.3717], ["N", 0.8333, 1.0, 0.3717], ["N", 0.6667, 0.1667, 0.3717], ["N", 0.8333, 0.5, 0.3717], ["N", 0.0, 0.8333, 0.3717], ["N", 1.0, 0.3333, 0.3717], ["H", 0.3333, 1.0, 0.3494], ["H", 0.1667, 0.1667, 0.3494], ["H", 0.3333, 0.5, 0.3494], ["H", 0.5, 0.8333, 0.3494], ["H", 0.6667, 0.6667, 0.3494], ["H", 0.6667, 0.1667, 0.3494], ["H", 0.8333, 0.5, 0.3494], ["H", 0.0, 0.8333, 0.3494], ["H", 1.0, 0.3333, 0.3494], ["Ga", 0.9959, 0.5005, 0.9988], ["Ga", 0.1501, 0.8242, 0.9996], ["Ga", 0.0115, 0.0132, 0.0002], ["Ga", 0.1769, 0.3398, 0.9999], ["Ga", 0.3388, 0.6691, 0.0014], ["Ga", 0.3359, 0.1674, 0.0017], ["Ga", 0.507, 0.5033, 0.0053], ["Ga", 0.6743, 0.843, 0.998], ["Ga", 0.4962, 0.9995, 0.998], ["Ga", 0.6706, 0.3371, 0.0018], ["Ga", 0.8539, 0.6777, 0.9999], ["Ga", 0.8402, 0.1678, 0.9981], ["N", 0.1671, 0.6657, 0.0127], ["N", 0.3261, 0.9932, 0.0131], ["N", 0.1742, 0.1765, 0.0156], ["N", 0.3386, 0.5031, 0.0161], ["N", 0.5055, 0.8379, 0.0133], ["N", 0.5036, 0.3341, 0.0166], ["N", 0.6788, 0.6752, 0.0118], ["N", 0.8405, 0.0055, 0.0137], ["N", 0.6707, 0.1667, 0.012], ["N", 0.836, 0.5045, 0.0149], ["N", 0.0033, 0.8473, 0.0163], ["N", 0.0054, 0.3363, 0.0125], ["Ga", 0.1664, 0.6665, 0.0561], ["Ga", 0.3319, 0.9984, 0.056], ["Ga", 0.1674, 0.168, 0.0572], ["Ga", 0.3325, 0.4994, 0.0578], ["Ga", 0.5014, 0.8346, 0.056], ["Ga", 0.5, 0.3325, 0.058], ["Ga", 0.6703, 0.6699, 0.0561], ["Ga", 0.8348, 0.001, 0.0561], ["Ga", 0.6674, 0.1659, 0.0557], ["Ga", 0.8337, 0.5007, 0.057], ["Ga", 0.0007, 0.8358, 0.0576], ["Ga", 0.0007, 0.3334, 0.0558], ["N", 0.0, 0.5, 0.0707], ["N", 0.1667, 0.8333, 0.0707], ["N", 0.0, 0.0, 0.0707], ["N", 0.1667, 0.3333, 0.0707], ["N", 0.3333, 0.6667, 0.0707], ["N", 0.3333, 0.1667, 0.0707], ["N", 0.5, 0.5, 0.0707], ["N", 0.6667, 0.8333, 0.0707], ["N", 0.5, 0.0, 0.0707], ["N", 0.6667, 0.3333, 0.0707], ["N", 0.8333, 0.6667, 0.0707], ["N", 0.8333, 0.1667, 0.0707], ["Ga", 0.0, 0.5, 0.1134], ["Ga", 0.1667, 0.8333, 0.1134], ["Ga", 0.0, 0.0, 0.1134], ["Ga", 0.1667, 0.3333, 0.1134], ["Ga", 0.3333, 0.6667, 0.1134], ["Ga", 0.3333, 0.1667, 0.1134], ["Ga", 0.5, 0.5, 0.1134], ["Ga", 0.6667, 0.8333, 0.1134], ["Ga", 0.5, 0.0, 0.1134], ["Ga", 0.6667, 0.3333, 0.1134], ["Ga", 0.8333, 0.6667, 0.1134], ["Ga", 0.8333, 0.1667, 0.1134], ["N", 0.1667, 0.6667, 0.1274], ["N", 0.3333, 1.0, 0.1274], ["N", 0.1667, 0.1667, 0.1274], ["N", 0.3333, 0.5, 0.1274], ["N", 0.5, 0.8333, 0.1274], ["N", 0.5, 0.3333, 0.1274], ["N", 0.6667, 0.6667, 0.1274], ["N", 0.8333, 1.0, 0.1274], ["N", 0.6667, 0.1667, 0.1274], ["N", 0.8333, 0.5, 0.1274], ["N", 0.0, 0.8333, 0.1274], ["N", 1.0, 0.3333, 0.1274], ["Ga", 0.1667, 0.6667, 0.1701], ["Ga", 0.3333, 1.0, 0.1701], ["Ga", 0.1667, 0.1667, 0.1701], ["Ga", 0.3333, 0.5, 0.1701], ["Ga", 0.5, 0.8333, 0.1701], ["Ga", 0.5, 0.3333, 0.1701], ["Ga", 0.6667, 0.6667, 0.1701], ["Ga", 0.8333, 1.0, 0.1701], ["Ga", 0.6667, 0.1667, 0.1701], ["Ga", 0.8333, 0.5, 0.1701], ["Ga", 0.0, 0.8333, 0.1701], ["Ga", 1.0, 0.3333, 0.1701], ["N", 0.0, 0.5, 0.184], ["N", 0.1667, 0.8333, 0.184], ["N", 0.0, 0.0, 0.184], ["N", 0.1667, 0.3333, 0.184], ["N", 0.3333, 0.6667, 0.184], ["N", 0.3333, 0.1667, 0.184], ["N", 0.5, 0.5, 0.184], ["N", 0.6667, 0.8333, 0.184], ["N", 0.5, 0.0, 0.184], ["N", 0.6667, 0.3333, 0.184], ["N", 0.8333, 0.6667, 0.184], ["N", 0.8333, 0.1667, 0.184], ["Ga", 0.0, 0.5, 0.2268], ["Ga", 0.1667, 0.8333, 0.2268], ["Ga", 0.0, 0.0, 0.2268], ["Ga", 0.1667, 0.3333, 0.2268], ["Ga", 0.3333, 0.6667, 0.2268], ["Ga", 0.3333, 0.1667, 0.2268], ["Ga", 0.5, 0.5, 0.2268], ["Ga", 0.6667, 0.8333, 0.2268], ["Ga", 0.5, 0.0, 0.2268], ["Ga", 0.6667, 0.3333, 0.2268], ["Ga", 0.8333, 0.6667, 0.2268], ["Ga", 0.8333, 0.1667, 0.2268], ["N", 0.1667, 0.6667, 0.2407], ["N", 0.3333, 1.0, 0.2407], ["N", 0.1667, 0.1667, 0.2407], ["N", 0.3333, 0.5, 0.2407], ["N", 0.5, 0.8333, 0.2407], ["N", 0.5, 0.3333, 0.2407], ["N", 0.6667, 0.6667, 0.2407], ["N", 0.8333, 1.0, 0.2407], ["N", 0.6667, 0.1667, 0.2407], ["N", 0.8333, 0.5, 0.2407], ["N", 0.0, 0.8333, 0.2407], ["N", 1.0, 0.3333, 0.2407], ["H", 0.3333, 1.0, 0.263], ["H", 0.1667, 0.1667, 0.263], ["H", 0.3333, 0.5, 0.263], ["H", 0.5, 0.8333, 0.263], ["H", 0.6667, 0.6667, 0.263], ["H", 0.6667, 0.1667, 0.263], ["H", 0.8333, 0.5, 0.263], ["H", 0.0, 0.8333, 0.263], ["H", 1.0, 0.3333, 0.263], ["O", 0.9952, 0.2817, 0.8968], ["O", 0.699, 0.8844, 0.959], ["O", 0.3287, 0.3987, 0.8649], ["Zr", 0.326, 0.0632, 0.7302], ["Si", 0.7602, 0.4358, 0.8693], ["Zr", 0.5031, 0.01, 0.9176], ["O", 0.2851, 0.7564, 0.8026], ["O", 0.3657, 0.9783, 0.7671], ["Zr", 0.9058, 0.3422, 0.7615], ["N", 0.1173, 0.0015, 0.7462], ["N", 0.5176, 0.1035, 0.8245], ["O", 0.1202, 0.5571, 0.9193], ["Si", 0.9825, 0.809, 0.6648], ["Si", 0.8348, 0.9113, 0.8787], ["N", 0.3313, 0.1694, 0.842], ["O", 0.8519, 0.8254, 0.7487], ["O", 0.5069, 0.1511, 0.6995], ["Zr", 0.0225, 0.9103, 0.7866], ["O", 0.8367, 0.584, 0.8506], ["N", 0.3489, 0.2002, 0.9613], ["O", 0.6064, 0.436, 0.868], ["O", 0.4093, 0.824, 0.9031], ["O", 0.4633, 0.989, 0.6532], ["N", 0.97, 0.0591, 0.7056], ["Si", 0.9865, 0.6287, 0.7785], ["O", 0.7022, 0.7727, 0.688], ["O", 0.8251, 0.4476, 0.9014], ["Si", 0.1986, 0.1813, 0.9461], ["Si", 0.3905, 0.0545, 0.8514], ["Si", 0.2557, 0.5486, 0.7325], ["O", 0.7431, 0.2706, 0.7392], ["O", 0.2214, 0.392, 0.6737], ["N", 0.9159, 0.6922, 0.8014], ["Zr", 0.9379, 0.6111, 0.9289], ["N", 0.2038, 0.35, 0.955], ["O", 0.9382, 0.4495, 0.9603], ["Si", 0.5009, 0.3414, 0.9516], ["Zr", 0.1835, 0.2333, 0.7472], ["Si", 0.3695, 0.5475, 0.6721], ["N", 0.2837, 0.2156, 0.7083], ["O", 0.6435, 0.3572, 0.9633], ["O", 0.8807, 0.1589, 0.9571], ["Zr", 0.667, 0.4082, 0.74], ["Zr", 0.1441, 0.1645, 0.6745], ["Si", 0.975, 0.9265, 0.7237], ["N", 0.5536, 0.9206, 0.7048], ["O", 0.3035, 0.9166, 0.7023], ["O", 0.0858, 0.454, 0.7226], ["O", 0.0621, 0.7409, 0.8971], ["O", 0.4261, 0.5567, 0.9157], ["N", 0.8122, 0.2034, 0.8011], ["O", 0.8833, 0.521, 0.754], ["O", 0.0641, 0.0534, 0.9615], ["Zr", 0.4934, 0.3071, 0.6776], ["Zr", 0.0065, 0.361, 0.679], ["O", 0.0206, 0.2232, 0.6454], ["O", 0.0023, 0.2212, 0.7667], ["Zr", 0.043, 0.7796, 0.8479], ["O", 0.0971, 0.7806, 0.6506], ["O", 0.0484, 0.5278, 0.7915], ["O", 0.0474, 0.2415, 0.8261], ["O", 0.6983, 0.0599, 0.9168], ["Zr", 0.3701, 0.2619, 0.8828], ["Zr", 0.0275, 0.3635, 0.9353], ["O", 0.6273, 0.3256, 0.6495], ["Si", 0.6936, 0.7249, 0.7639], ["Zr", 0.2184, 0.7011, 0.8872], ["Zr", 0.7563, 0.9894, 0.6867], ["Si", 0.6689, 0.6191, 0.678], ["O", 0.4685, 0.9975, 0.9592], ["O", 0.271, 0.8938, 0.8599], ["O", 0.4738, 0.2522, 0.7534], ["O", 0.6872, 0.7309, 0.7995], ["O", 0.5961, 0.7687, 0.7465], ["O", 0.6878, 0.7615, 0.8777], ["Zr", 0.9099, 0.2341, 0.8592], ["Zr", 0.6131, 0.5866, 0.9001], ["O", 0.8194, 0.6779, 0.6544], ["O", 0.2087, 0.1738, 0.9112], ["O", 0.1186, 0.7621, 0.7632], ["O", 0.9843, 0.4743, 0.6516], ["O", 0.1439, 0.9272, 0.8174], ["Si", 0.4785, 0.7691, 0.7244], ["O", 0.9124, 0.9998, 0.799], ["N", 0.6504, 0.4898, 0.7013], ["O", 0.6643, 0.5638, 0.7636], ["O", 0.3499, 0.6349, 0.9631], ["O", 0.6742, 0.35, 0.7996], ["O", 0.3154, 0.1949, 0.6499], ["O", 0.8686, 0.9663, 0.9129], ["O", 0.8197, 0.0319, 0.8609], ["Si", 0.3623, 0.5127, 0.9477], ["O", 0.2623, 0.5126, 0.8142], ["O", 0.981, 0.8173, 0.6999], ["N", 0.3887, 0.6086, 0.7066], ["O", 0.4861, 0.483, 0.9639], ["O", 0.769, 0.6379, 0.9262], ["Si", 0.7887, 0.0114, 0.9367], ["O", 0.7227, 0.9786, 0.6437], ["Zr", 0.2791, 0.3484, 0.824], ["Si", 0.9342, 0.1527, 0.7993], ["Si", 0.1851, 0.6016, 0.8168], ["O", 0.4822, 0.4152, 0.8098], ["O", 0.2723, 0.4382, 0.7529], ["Si", 0.2853, 0.8092, 0.7697], ["O", 0.458, 0.1161, 0.8851], ["O", 0.9526, 0.8839, 0.8643], ["O", 0.9988, 0.7173, 0.9696], ["O", 0.5107, 0.3665, 0.9173], ["O", 0.3433, 0.649, 0.6513], ["O", 0.2431, 0.2046, 0.7872], ["O", 0.8257, 0.1969, 0.6853], ["Si", 0.6899, 0.2284, 0.8197], ["Si", 0.4599, 0.9867, 0.6878], ["N", 0.3282, 0.7197, 0.7455], ["Zr", 0.439, 0.2112, 0.7988], ["Zr", 0.6951, 0.5634, 0.8142], ["N", 0.5077, 0.5244, 0.6581], ["N", 0.1208, 0.6114, 0.849], ["O", 0.0095, 0.961, 0.6512], ["N", 0.7664, 0.3024, 0.8523]]}, "definitions": "The barrier for holes is the channel's valence edge less the insulator's, and that for electrons is the insulator's conduction edge less the channel's. By our own rule, the glass's valence edge passes over one filled level for every 20 anions, which in oxides usually puts it 0.2 to 0.7 eV under the highest, and with nitrogen can put it further. Its conduction edge passes over up to as many empty levels that are spread over fewer than ten atoms.", "run_times": ["r²SCAN and HSE06 on the channel's crystal (4 atoms): 11 s on 16 vCPUs (Intel Xeon).", "melt, quench and vibrations of the glass with PET-MAD, 6 runs (107 atoms): 1,983 to 2,077 s each on 4 vCPUs (AMD EPYC).", "r²SCAN relaxation of the glass in the DFT code, 6 runs (107 atoms): 164 to 730 s each on 16 vCPUs (AMD EPYC, Intel Xeon).", "levels of the glass in the DFT code, once with HSE06 and twice with dielectric-dependent PBE0, 6 runs (107 atoms): 337 to 569 s each on 16 vCPUs (Intel Xeon).", "melt and quench of the insulator on the channel with PET-MAD, 10 runs (289 atoms): 852 to 2,166 s each on 16 vCPUs (AMD EPYC, Intel Xeon).", "r²SCAN relaxation of the stack in the DFT code, 10 runs (379 atoms): 428 to 929 s each on 16 vCPUs (Intel Xeon)."]}